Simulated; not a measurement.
{"material": "amorphous Mg₀.₉Ba₀.₁O₁ on monolayer MoS₂", "family": "amorphous insulators on monolayer channels", "design": {"channel": "MoS2", "host": "Mg", "guest": "Ba", "share": 0.1, "nitrogen": 0}, "what": "one cell of amorphous Mg₀.₉Ba₀.₁O₁", "formula": "Ba6Mg57O63", "method": "Quenched from the melt with the learned potential PET-MAD, which also gave the vibrations, and relaxed with its cell in r²SCAN (our DFT code). The gap with vibrations is from one snapshot, so its difference from the gap at rest is noisy. A gap is at Γ. It passes over one filled level for every 20 anions, and up to as many empty ones that are spread over fewer than ten atoms. The optical permittivity is from r²SCAN in VASP.", "check_against_measurements": {"summary": "This method failed its check, against 20 barriers for holes by photoemission on MoS₂ and WS₂ of one or more layers. A change of insulator was 1.31 eV off (root mean square), where 0.5 was allowed and predicting no change gives 1.28. The values were 1.0 eV off, and the worst, one each of TiO₂ and ZnO, 2.5 eV. Three changes of channel on silica were 0.95 eV off, against 0.57. Six conduction edges by internal photoemission were from 0.4 eV too low to 1.4 eV too high. These figures are from before hydrogen was tethered to the anions in the melt. The channel's gap, which the barrier for electrons subtracts, is unchecked, as are the density, the permittivity and the bonds.", "properties": {}}, "caveats": ["By our own rule, a cell is partly crystallised if its cations' strongest Bragg peak is over half a perfect crystal's. Glassy ones have 0.15 to 0.4 of it, and some lie between.", "The hybrid's gaps of these glasses can miss those of real films by about 2 eV either way. Silica's is 9.9 eV against a measured 8.9 (Afanas'ev and Stesmans, 2000)."], "quench_ps": 13.8, "partly_crystallised": false, "density_g_cm3": 3.282, "optical_permittivity_zz": 2.969, "gap_ev": {"r2scan": 3.261, "hse06": 4.201, "dielectric_dependent_pbe0": 5.722, "dielectric_dependent_pbe0_with_vibrations": 5.581}, "cations": {"Ba": {"anions_around": 6.0, "median_bond_angstrom": 2.746}, "Mg": {"anions_around": 4.368, "median_bond_angstrom": 2.009}}, "largest_force_left_ev_angstrom": 0.03, "structure_from_learned_potential": {"lattice_angstrom": [[11.74, 0.0, 0.0], [0.0, 11.74, 0.0], [0.0, 0.0, 11.74]], "sites_fractional": [["Mg", 0.2249, 0.0451, 0.6099], ["O", 0.6054, 0.7232, 0.2963], ["Mg", 0.8826, 0.2555, 0.5524], ["O", 0.4975, 0.2615, 0.4087], ["Mg", 0.5944, 0.7057, 0.1249], ["Mg", 0.1728, 0.5123, 0.6718], ["Mg", 0.1637, 0.2058, 0.134], ["Mg", 0.951, 0.6257, 0.6044], ["Mg", 0.5278, 0.9199, 0.5932], ["O", 0.1323, 0.8727, 0.1569], ["O", 0.0273, 0.4922, 0.953], ["O", 0.6399, 0.2526, 0.93], ["Mg", 0.5573, 0.5826, 0.3743], ["Ba", 0.5986, 0.2856, 0.7123], ["O", 0.1587, 0.5186, 0.3241], ["Mg", 0.7998, 0.2225, 0.8788], ["O", 0.0172, 0.0556, 0.3887], ["Mg", 0.3332, 0.8018, 0.4957], ["O", 0.9657, 0.2499, 0.8936], ["Mg", 0.0223, 0.9795, 0.2374], ["O", 0.1932, 0.895, 0.5369], ["O", 0.0428, 0.0052, 0.8803], ["O", 0.2652, 0.1294, 0.0247], ["Mg", 0.8144, 0.8384, 0.6551], ["O", 0.2011, 0.7669, 0.778], ["O", 0.9019, 0.5604, 0.4442], ["Ba", 0.0553, 0.7317, 0.3454], ["O", 0.592, 0.5893, 0.5312], ["O", 0.4158, 0.2283, 0.8445], ["O", 0.0425, 0.0981, 0.1205], ["O", 0.2853, 0.8957, 0.9742], ["Mg", 0.7725, 0.9051, 0.9587], ["Mg", 0.3477, 0.3869, 0.7982], ["O", 0.8285, 0.1844, 0.7113], ["Mg", 0.8229, 0.4579, 0.7094], ["O", 0.5117, 0.983, 0.899], ["Ba", 0.826, 0.6366, 0.9118], ["Mg", 0.2557, 0.1748, 0.8608], ["O", 0.6689, 0.8439, 0.0778], ["O", 0.7663, 0.1705, 0.4536], ["O", 0.8199, 0.3506, 0.0867], ["O", 0.1903, 0.3091, 0.7755], ["Mg", 0.1472, 0.7592, 0.6221], ["O", 0.4089, 0.4936, 0.389], ["Mg", 0.9858, 0.1261, 0.7719], ["Mg", 0.5759, 0.9526, 0.1663], ["O", 0.111, 0.6132, 0.5463], ["Mg", 0.6378, 0.6842, 0.6549], ["Mg", 0.1561, 0.9919, 0.0242], ["O", 0.0715, 0.1094, 0.6337], ["Mg", 0.3432, 0.3122, 0.4639], ["O", 0.2073, 0.6366, 0.0626], ["Mg", 0.2812, 0.7949, 0.1031], ["O", 0.6529, 0.4428, 0.356], ["Mg", 0.481, 0.2784, 0.9985], ["Mg", 0.4386, 0.7852, 0.2874], ["Mg", 0.9712, 0.3442, 0.0316], ["Mg", 0.2135, 0.3869, 0.2439], ["O", 0.2886, 0.0493, 0.758], ["O", 0.573, 0.0697, 0.6511], ["O", 0.0974, 0.3641, 0.1322], ["O", 0.5363, 0.6758, 0.7948], ["O", 0.2549, 0.5403, 0.8241], ["Mg", 0.554, 0.5193, 0.8354], ["Mg", 0.5643, 0.8404, 0.8257], ["O", 0.4151, 0.9068, 0.1775], ["O", 0.6866, 0.9689, 0.2945], ["Mg", 0.4434, 0.5264, 0.5677], ["Mg", 0.0446, 0.8527, 0.8094], ["O", 0.781, 0.0735, 0.9598], ["O", 0.4696, 0.4485, 0.706], ["O", 0.5618, 0.3531, 0.1354], ["Mg", 0.2975, 0.5112, 0.9965], ["Mg", 0.137, 0.6439, 0.8969], ["Mg", 0.498, 0.3782, 0.2893], ["Mg", 0.0118, 0.7851, 0.0767], ["Mg", 0.4938, 0.5038, 0.0946], ["Mg", 0.2579, 0.571, 0.4556], ["O", 0.341, 0.4459, 0.1555], ["O", 0.5328, 0.1017, 0.1021], ["O", 0.8517, 0.973, 0.562], ["O", 0.6507, 0.5647, 0.0582], ["Mg", 0.3673, 0.6877, 0.745], ["O", 0.7382, 0.836, 0.8127], ["O", 0.964, 0.6495, 0.1594], ["Ba", 0.7127, 0.198, 0.1955], ["Mg", 0.4518, 0.0716, 0.7692], ["O", 0.2533, 0.419, 0.5573], ["Mg", 0.6607, 0.3026, 0.4516], ["Mg", 0.6176, 0.0918, 0.9581], ["O", 0.9955, 0.4785, 0.7015], ["O", 0.896, 0.905, 0.0723], ["Mg", 0.1145, 0.1856, 0.4075], ["Mg", 0.7927, 0.8697, 0.1976], ["O", 0.4675, 0.8832, 0.4375], ["O", 0.7598, 0.3767, 0.5746], ["O", 0.9851, 0.7991, 0.6546], ["O", 0.9039, 0.8795, 0.3144], ["O", 0.0328, 0.3081, 0.4926], ["O", 0.4443, 0.4463, 0.9436], ["O", 0.3338, 0.6563, 0.5855], ["O", 0.6643, 0.8281, 0.5722], ["Mg", 0.3964, 0.0096, 0.031], ["Ba", 0.3891, 0.0766, 0.3357], ["Ba", 0.8137, 0.5194, 0.2295], ["O", 0.3002, 0.7156, 0.3511], ["Mg", 0.7371, 0.0796, 0.6096], ["O", 0.0082, 0.7424, 0.9196], ["Mg", 0.0506, 0.3855, 0.8293], ["Mg", 0.1555, 0.271, 0.6124], ["O", 0.2605, 0.1742, 0.512], ["O", 0.2297, 0.2321, 0.2906], ["O", 0.4293, 0.8577, 0.7113], ["O", 0.794, 0.6198, 0.6602], ["Mg", 0.0757, 0.5377, 0.1078], ["Mg", 0.6854, 0.4015, 0.0052], ["O", 0.7161, 0.4501, 0.8387], ["Mg", 0.3092, 0.5897, 0.2369], ["Mg", 0.0177, 0.974, 0.5421], ["Mg", 0.0448, 0.4694, 0.451], ["Mg", 0.6384, 0.8448, 0.4073], ["Mg", 0.7472, 0.5272, 0.5045], ["Mg", 0.9388, 0.0541, 0.004], ["Mg", 0.2997, 0.8971, 0.8136], ["Mg", 0.84, 0.0166, 0.3989], ["O", 0.4346, 0.663, 0.1497]]}, "structure_after_r2scan": {"lattice_angstrom": [[11.467, 0.25, 0.009], [0.25, 12.029, -0.17], [0.009, -0.17, 11.81]], "sites_fractional": [["Mg", 0.2299, 0.0449, 0.6038], ["O", 0.5959, 0.7005, 0.2935], ["Mg", 0.89, 0.2534, 0.5496], ["O", 0.5016, 0.2592, 0.3984], ["Mg", 0.5828, 0.706, 0.1146], ["Mg", 0.155, 0.4998, 0.6745], ["Mg", 0.1826, 0.202, 0.1259], ["Mg", 0.9441, 0.6184, 0.6148], ["Mg", 0.5368, 0.9242, 0.5867], ["O", 0.1507, 0.8766, 0.1503], ["O", 0.9598, 0.4793, 0.9658], ["O", 0.6393, 0.2529, 0.9274], ["Mg", 0.5396, 0.5722, 0.3817], ["Ba", 0.5951, 0.3024, 0.7131], ["O", 0.1448, 0.5174, 0.3279], ["Mg", 0.7988, 0.2067, 0.8686], ["O", 0.0241, 0.0685, 0.3816], ["Mg", 0.3305, 0.803, 0.4932], ["O", 0.9551, 0.2259, 0.9215], ["Mg", 0.0346, 0.9882, 0.2333], ["O", 0.1848, 0.8896, 0.5444], ["O", 0.0586, 0.9948, 0.8785], ["O", 0.2853, 0.1227, 0.0178], ["Mg", 0.8203, 0.8489, 0.6548], ["O", 0.2222, 0.7609, 0.7804], ["O", 0.8912, 0.5672, 0.4437], ["Ba", 0.0416, 0.7278, 0.3545], ["O", 0.5811, 0.5935, 0.5348], ["O", 0.4115, 0.2418, 0.8315], ["O", 0.0602, 0.0992, 0.1177], ["O", 0.3052, 0.8937, 0.9668], ["Mg", 0.7801, 0.9103, 0.9627], ["Mg", 0.3387, 0.3976, 0.7893], ["O", 0.8332, 0.195, 0.7054], ["Mg", 0.8191, 0.4466, 0.7125], ["O", 0.5201, 0.996, 0.8927], ["Ba", 0.8047, 0.6427, 0.896], ["Mg", 0.2614, 0.1743, 0.8608], ["O", 0.6818, 0.8287, 0.0758], ["O", 0.7697, 0.1687, 0.4498], ["O", 0.8184, 0.3533, 0.118], ["O", 0.1456, 0.2698, 0.7869], ["Mg", 0.1525, 0.7468, 0.6266], ["O", 0.3988, 0.4745, 0.4209], ["Mg", 0.0204, 0.1443, 0.7802], ["Mg", 0.5943, 0.9421, 0.1719], ["O", 0.1099, 0.599, 0.5507], ["Mg", 0.6393, 0.6858, 0.6544], ["Mg", 0.1697, 0.9934, 0.0187], ["O", 0.0721, 0.1131, 0.6243], ["Mg", 0.3504, 0.3138, 0.4769], ["O", 0.1929, 0.6163, 0.0642], ["Mg", 0.3057, 0.8091, 0.1], ["O", 0.6461, 0.4408, 0.353], ["Mg", 0.4782, 0.2945, 0.9839], ["Mg", 0.4351, 0.7812, 0.2868], ["Mg", 0.9684, 0.3371, 0.0442], ["Mg", 0.2049, 0.3918, 0.2393], ["O", 0.2964, 0.0527, 0.7511], ["O", 0.5801, 0.0726, 0.6443], ["O", 0.1391, 0.3569, 0.0862], ["O", 0.5504, 0.6893, 0.8052], ["O", 0.1988, 0.5001, 0.8405], ["Mg", 0.5498, 0.5355, 0.8619], ["Mg", 0.5748, 0.8532, 0.8229], ["O", 0.4296, 0.9031, 0.1779], ["O", 0.6952, 0.9393, 0.3037], ["Mg", 0.4359, 0.5256, 0.5798], ["Mg", 0.0408, 0.8403, 0.8189], ["O", 0.7824, 0.0694, 0.9518], ["O", 0.4657, 0.4813, 0.7284], ["O", 0.5553, 0.3554, 0.1271], ["Mg", 0.2512, 0.4612, 0.0162], ["Mg", 0.1808, 0.6568, 0.8985], ["Mg", 0.4799, 0.3767, 0.2818], ["Mg", 0.0209, 0.8074, 0.0766], ["Mg", 0.4755, 0.5075, 0.0925], ["Mg", 0.2565, 0.5769, 0.447], ["O", 0.346, 0.4558, 0.1846], ["O", 0.5495, 0.0871, 0.1134], ["O", 0.8584, 0.9706, 0.5563], ["O", 0.6273, 0.5635, 0.0369], ["Mg", 0.3934, 0.708, 0.7293], ["O", 0.7502, 0.845, 0.8121], ["O", 0.9298, 0.6925, 0.1558], ["Ba", 0.7122, 0.2044, 0.2022], ["Mg", 0.4607, 0.0826, 0.7643], ["O", 0.2729, 0.3924, 0.6125], ["Mg", 0.6616, 0.3044, 0.446], ["Mg", 0.6207, 0.0985, 0.9651], ["O", 0.9884, 0.4703, 0.7036], ["O", 0.9046, 0.9247, 0.0752], ["Mg", 0.1226, 0.1921, 0.4019], ["Mg", 0.8183, 0.8456, 0.1926], ["O", 0.4661, 0.8776, 0.4358], ["O", 0.7572, 0.3749, 0.5698], ["O", 0.9829, 0.7754, 0.6723], ["O", 0.9255, 0.8887, 0.3103], ["O", 0.0397, 0.3151, 0.491], ["O", 0.4133, 0.4476, 0.9498], ["O", 0.3284, 0.6641, 0.5827], ["O", 0.6727, 0.8202, 0.5691], ["Mg", 0.4144, 0.0062, 0.0302], ["Ba", 0.4028, 0.081, 0.3325], ["Ba", 0.7961, 0.5338, 0.2305], ["O", 0.2964, 0.7091, 0.3507], ["Mg", 0.7467, 0.0888, 0.6049], ["O", 0.0257, 0.7254, 0.9324], ["Mg", 0.0508, 0.4013, 0.8443], ["Mg", 0.1558, 0.2636, 0.6185], ["O", 0.2681, 0.1712, 0.5068], ["O", 0.2311, 0.2398, 0.2837], ["O", 0.4411, 0.8622, 0.7039], ["O", 0.7859, 0.6032, 0.6665], ["Mg", 0.0249, 0.5945, 0.0525], ["Mg", 0.6931, 0.3977, 0.0077], ["O", 0.7091, 0.4468, 0.8412], ["Mg", 0.2786, 0.6062, 0.213], ["Mg", 0.0243, 0.9896, 0.5273], ["Mg", 0.0341, 0.4712, 0.4482], ["Mg", 0.6394, 0.8222, 0.4049], ["Mg", 0.7405, 0.5243, 0.5093], ["Mg", 0.9471, 0.0696, 0.9984], ["Mg", 0.3036, 0.9053, 0.8066], ["Mg", 0.8344, 0.0091, 0.3933], ["O", 0.4155, 0.6767, 0.1386]]}, "run_times": ["r²SCAN and HSE06 on the channel in our DFT code, 2 runs (3 to 12 atoms): 8 to 30 s each on 16 vCPUs (AMD EPYC, Intel Xeon).", "melt, quench and vibrations of the glass with PET-MAD, 6 runs (126 atoms): 1,960 to 3,613 s each on 4 vCPUs (AMD EPYC).", "r²SCAN relaxation of the glass in our DFT code, 6 runs (126 atoms): 153 to 312 s each on 16 vCPUs (AMD EPYC, Intel Xeon).", "levels of the glass in our DFT code, once with HSE06 and twice with dielectric-dependent PBE0, 6 runs (126 atoms): 444 to 692 s each on 16 vCPUs (AMD EPYC).", "melt and quench of the film with PET-MAD, 16 runs (152 atoms): 1,281 to 3,345 s each on 4 vCPUs (AMD EPYC, Intel Xeon).", "relaxation of the sheet on the film with PET-MAD and D3, 16 runs (188 atoms): 494 to 800 s each on 4 vCPUs (AMD EPYC).", "r²SCAN+rVV10 relaxation of the stack in our DFT code, 16 runs (188 atoms): 93 to 398 s each on 16 vCPUs (AMD EPYC, Intel Xeon)."]}